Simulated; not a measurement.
{"formula": "YNiO3", "space_group": "Pnma", "property": "Raman spectrum", "method": {"name": "harmonic modes at Γ, from force constants by displacements in r²SCAN+U", "program": "The DFT code, with our own scripts for the modes and their symmetries", "known_error": "In our tests on 8 metals, half of 23 measured Raman lines were met within 2.1%, but three were 13 to 15% off; none of those crystals had an imaginary mode at Γ."}, "notes": ["Only a few kinds of bond are examined in naming a mode's motion, so it may also stretch others.", "The lines' areas aren't calculated.", "Scattering by magnons is left out.", "A negative frequency is an imaginary one.", "The k-points can move a metal's low modes far: in our tests a denser mesh raised one by half in one metal, and made a large imaginary one real in another.", "The remaining notes are on the crystal's structure and ground state.", "r²SCAN+U can choose the wrong magnetic order, or give one to a crystal that really has none."], "caution": "Some of these results are doubtful; see the notes after them.", "structure": {"cell": {"a": 5.532, "b": 7.405, "c": 5.182}, "sites": [["Y", "4c", 0.0742, 0.25, 0.4807], ["Ni", "4a", 0, 0, 0], ["O", "4c", 0.4717, 0.25, 0.5997], ["O", "8d", 0.1953, 0.5501, 0.6966]], "relaxed_in": "r²SCAN+U (U = 2.4 eV on Ni)", "starting_structure": "a calculated one from the Materials Project"}, "values": {"lines_allowed_by_symmetry": 24, "strongest_line_cm-1": null, "strongest_line_percent_of_area": null, "strongest_line_efficiency_1e-9_per_cm_per_sr": null, "total_efficiency_1e-9_per_cm_per_sr": null, "lines": [{"frequency_cm-1": -270, "symmetry": "B3g", "kinetic_energy_and_motion": "O 100%; stretches Ni–O"}, {"frequency_cm-1": 131, "symmetry": "B2g", "kinetic_energy_and_motion": "Y 87%"}, {"frequency_cm-1": 141, "symmetry": "Ag", "kinetic_energy_and_motion": "Y 90%"}, {"frequency_cm-1": 176, "symmetry": "B1g", "kinetic_energy_and_motion": "Y 69%, O 31%"}, {"frequency_cm-1": 181, "symmetry": "B3g", "kinetic_energy_and_motion": "Y 95%"}, {"frequency_cm-1": 185, "symmetry": "Ag", "kinetic_energy_and_motion": "Y 89%"}, {"frequency_cm-1": 207, "symmetry": "B2g", "kinetic_energy_and_motion": "Y 74%, O 26%"}, {"frequency_cm-1": 244, "symmetry": "B2g", "kinetic_energy_and_motion": "O 69%, Y 31%; stretches Ni–O"}, {"frequency_cm-1": 267, "symmetry": "B1g", "kinetic_energy_and_motion": "O 77%, Y 23%"}, {"frequency_cm-1": 285, "symmetry": "Ag", "kinetic_energy_and_motion": "O 91%"}, {"frequency_cm-1": 312, "symmetry": "Ag", "kinetic_energy_and_motion": "O 95%; stretches Ni–O"}, {"frequency_cm-1": 313, "symmetry": "B1g", "kinetic_energy_and_motion": "O 100%; stretches Ni–O"}, {"frequency_cm-1": 315, "symmetry": "B2g", "kinetic_energy_and_motion": "O 97%"}, {"frequency_cm-1": 316, "symmetry": "B3g", "kinetic_energy_and_motion": "O 98%; stretches Ni–O"}, {"frequency_cm-1": 326, "symmetry": "B3g", "kinetic_energy_and_motion": "O 98%"}, {"frequency_cm-1": 338, "symmetry": "B1g", "kinetic_energy_and_motion": "O 96%; stretches Ni–O"}, {"frequency_cm-1": 345, "symmetry": "Ag", "kinetic_energy_and_motion": "O 100%; stretches Ni–O"}, {"frequency_cm-1": 394, "symmetry": "B2g", "kinetic_energy_and_motion": "O 98%"}, {"frequency_cm-1": 408, "symmetry": "Ag", "kinetic_energy_and_motion": "O 94%"}, {"frequency_cm-1": 437, "symmetry": "B1g", "kinetic_energy_and_motion": "O 96%; stretches Ni–O"}, {"frequency_cm-1": 474, "symmetry": "B3g", "kinetic_energy_and_motion": "O 100%"}, {"frequency_cm-1": 491, "symmetry": "B2g", "kinetic_energy_and_motion": "O 98%"}, {"frequency_cm-1": 493, "symmetry": "Ag", "kinetic_energy_and_motion": "O 99%"}, {"frequency_cm-1": 531, "symmetry": "B2g", "kinetic_energy_and_motion": "O 100%"}], "optical_modes_by_where_symmetry_allows_them": {"Raman": "7Ag + 5B1g + 7B2g + 5B3g", "infrared": "9B1u + 7B2u + 9B3u", "neither Raman nor infrared": "8Au"}}, "ground_state": {"method": "r²SCAN+U", "program": "dft", "energy_above_hull_meV_per_atom": 0, "magnetic_order": "ferromagnetic"}, "notes_on_the_results": {"notes": ["In frozen waves, with the same functional and other k-points, the mode nearest to the one at 270i cm⁻¹ lies at 232i, so that frequency is doubtful.", "In frozen waves, with the same functional and other k-points, the mode nearest to the one at 244 cm⁻¹ lies at 233, so that frequency is doubtful.", "In r²SCAN+U the crystal has no gap, so any laser would be in resonance.", "An imaginary frequency means that in r²SCAN+U the crystal would distort along that vibration. Moving the atoms along the vibration at 270i cm⁻¹ would lower the space group to P2_1/c.", "Its harmonic spectrum, by frozen waves, has a mode of 232i cm⁻¹ at Γ, so the crystal may distort at 0 K, and all of this is for the undistorted structure. r²SCAN can invent an imaginary mode in a magnetic metal: in our test it gave a stable ferromagnet (hcp Co) a large one, in two programs.", "The remaining notes are on the crystal's structure and ground state.", "The crystal comes out as a metal with its U, which suits insulators: a U favours moments, and an order of charges or orbitals that would open a gap can be missed."]}, "run_times": {"this_property": ["r²SCAN+U finite-difference Γ-point phonons with their ground state (20 atoms, 420 k-points, spin-polarised): 38 min on 16 vCPUs (AMD EPYC)."]}}